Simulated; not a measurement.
{"formula": "Ba3CeCrS6", "space_group": "R-3c", "property": "orbital make-up of the electronic states", "method": {"name": "r²SCAN+rVV10, with Löwdin's projections of the states", "program": "our DFT code", "known_error": "In our tests on 61 crystals, our DFT code and VASP agreed within 0.05 eV on a centre and 1 point on a share nine times in ten, but another choice of orbitals often changes a share by 10 to 60% of itself, and typically moves a centre by 0.1 eV, or by 0.3 for an early metal's d and 0.7 for a metal's p."}, "notes": ["Our DFT code projects the states on free atoms' orbitals, made orthogonal by Löwdin's method, and our own script averages over energy, so counts and shares are approximate.", "A shell's centre is the mean energy of the middle 80% of its filled states, over all its element's atoms, and its marks are the means around their 10% and 90% points. Its count includes its share of the bonds, so a formally empty shell has one too.", "Energies are from the valence-band top, and states are counted down to −12 eV, or −17 for Ba 5p, Ce 5d, Cr 3d and S 3p. A shell may have gaps between its marks, so its centre is a mean and needn't be a level. Weight in a distant band can pull a mark far out, and the centre too.", "The shares of the highest filled and the lowest empty state are means over any states that are degenerate with them. Those within 0.3 eV can differ, since a flatter band nearby can outweigh that state.", "The rest of the states lies in shells that aren't named, such as most elements' outer s, or in no orbital, as between the atoms. Most metals' empty p shells aren't projected on, so their neighbours' counts and shares take in part of that weight.", "The empty d shell of Ba is projected on for the shares, and not for the counts.", "The d shells of Ba and Ce are wide enough to take in part of the neighbours' states, so their weight in the filled states can be too high.", "These states are calculated without spin–orbit coupling, which would split Ba 5p and Ce 4f.", "The remaining notes are on the crystal's structure and ground state.", "r²SCAN leaves the 4f electron of trivalent Ce at the Fermi level, which can make an insulator a metal. A partly filled 4f shell has several states in r²SCAN, and a calculation can end in one that is up to 0.1 eV per atom above the lowest.", "Beside the open 4f shell of trivalent Ce, Eu or Yb, the gap in r²SCAN+rVV10 usually opens at the 4f levels, and was 4 to 8 times too narrow in our tests on five oxides.", "r²SCAN+rVV10 can choose the wrong magnetic order, or give one to a crystal that really has none."], "caution": "The crystal's structure or ground state is in some doubt; see the notes after the results.", "structure": {"cell": {"a": 11.965, "c": 13.836}, "sites": [["Ba", "18e", 0.3737, 0, 0.25], ["Ce", "6a", 0, 0, 0.25], ["Cr", "6b", 0, 0, 0], ["S", "36f", 0.0233, 0.1773, 0.3933]], "relaxed_in": "r²SCAN+rVV10", "starting_structure": "a guess, made by putting other elements into another crystal's structure, and relaxing or resizing it with learned potentials"}, "values": {"filled_shells": {"Ba 5p": {"electrons_per_atom": 6.0, "centre_eV": -13.61, "lower_mark_eV": -14.4, "upper_mark_eV": -12.4}, "Ce 5d": {"electrons_per_atom": 1.9, "centre_eV": null, "lower_mark_eV": null, "upper_mark_eV": -2.6}, "Ce 4f": {"electrons_per_atom": 1.2, "centre_eV": -0.37, "lower_mark_eV": -2.8, "upper_mark_eV": 0.0}, "Cr 3d": {"electrons_per_atom": 4.7, "centre_eV": -3.39, "lower_mark_eV": -5.6, "upper_mark_eV": -2.0}, "S 3p": {"electrons_per_atom": 5.1, "centre_eV": -3.39, "lower_mark_eV": -4.8, "upper_mark_eV": -2.1}}, "shares_within_0.3_eV_of_the_valence_band_top_percent": {"Ce 4f": 95, "Cr 3d": 2, "S 3p": 1, "Ba 5d": 1, "the rest": 1}, "shares_within_0.3_eV_of_the_conduction_band_bottom_percent": {"Cr 3d": 49, "S 3p": 25, "Ba 5d": 11, "Ce 4f": 5, "Ce 5d": 3, "the rest": 7}, "shares_of_the_highest_filled_state_percent": {"Ce 4f": 97, "S 3p": 2, "the rest": 1}, "shares_of_the_lowest_empty_state_percent": {"Cr 3d": 51, "S 3p": 21, "Ba 5d": 14, "Ce 4f": 4, "Ce 5d": 3, "the rest": 7}, "other_spins_edge_below_the_valence_band_top_eV": 1.82, "other_spins_edge_above_the_conduction_band_bottom_eV": 0.06, "top_and_bottom_have_opposite_spins": false}, "ground_state": {"method": "r²SCAN+rVV10", "program": "our DFT code", "energy_above_hull_meV_per_atom": 0, "magnetic_order": "ferrimagnetic", "kind_of_order_is_decided_in_this_method": false}, "notes_on_the_results": {"notes": ["Part of Ce 5d lies far down, among the s bands, which pull its lower mark down to −13.2 eV, and can pull its centre too, which comes out at −5.02 eV, so neither is given as a value.", "The highest energy at which Ba 5p holds most of the states is −13.18 eV, with no empty range between that and the next filled states.", "The remaining notes are on the crystal's structure and ground state.", "The magnetic order is undecided, since the lowest states are too close to rank with confidence.", "The gap depends on the order: in r²SCAN+rVV10 and on the same k-points, another state, with opposed spins and no net moment, has a gap that is 0.08 eV wider."]}, "run_times": {"this_property": ["Our DFT code, r²SCAN+rVV10 single point with density of states, 2 runs (22 atoms, 4×4×4 k-mesh, 7×7×7 k-mesh for the density of states, spin-polarised): 3.1 to 4.2 min each on 16 vCPUs.", "Of these, the runs added for the analysis of the shells (methods run: r²SCAN+rVV10) used 67 vCPU-minutes.", "Of these, the runs added for the analysis of the band edges (methods run: r²SCAN+rVV10) used 50 vCPU-minutes.", "A calculation may also rest on runs that weren't added for it."]}}